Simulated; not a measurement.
{"subject": "InAs with Sn on 1.56% of the In sites (2.8×10²⁰ cm⁻³)", "series": ["Dopants on 1.56% of the In sites of InAs (2.8×10²⁰ cm⁻³)", "Sn on In in InAs"], "host": {"name": "InAs", "space_group": "F-43m", "conventional_vectors_ang": {"a": [6.082, 0.0, 0.0], "b": [0.0, 6.082, 0.0], "c": [0.0, 0.0, 6.082]}, "about": "Its lattice was relaxed beforehand in our DFT code, with r²SCAN+rVV10.", "conduction_edge_at": "Γ", "valence_edge_at": "Γ"}, "cell": {"about": "One neutral dopant in a periodic cell with the undoped lattice, so the dopants form an ordered array, all of them substitutional, with no pairs, clusters or compensating defects. It doesn't show whether so much can be dissolved, or how much of it would be active in a real sample. In particular, one neutral dopant can't form a negative DX centre by taking another's electron.", "formula": "In63As64Sn", "nearest_dopants_apart_ang": 17.2, "vectors_ang": [[0.0, 12.165, 12.165], [12.165, 0.0, 12.165], [12.165, 12.165, 0.0]]}, "structure": {"method": "r²SCAN in VASP 6.6.1 (our patched build), on a k-mesh of 3×3×3, through Γ, with our own optimiser. PBEsol first relaxed 6 starts with no symmetry in a cell of 64 atoms: the dopant on its site, with its neighbours moved out or in, with a bond broken in either of two ways, and shaken. r²SCAN then relaxed the lowest few there, each with the symmetry that it nearly had, and the best once more with no symmetry and a bond stretched. The lowest, and up to three others that might be lower at this concentration, were then relaxed in this cell. A form with less symmetry is taken only if it's lower by about 0.03 eV. In r²SCAN, a dopant whose valence differs from the replaced atom's began with a moment, and unless one is given lost it, or was lower without it. A hybrid's own relaxation, which wasn't run, might trap a carrier that this leaves free.", "site": "In site, beside 4 As", "point_group": "-43m", "keeps_the_site's_symmetry": true, "dopant's_move_ang": 0.0, "bonds_ang": ["As 2.640", "As 2.640", "As 2.640", "As 2.640"], "the_replaced_atom's_bonds_ang": ["As 2.634", "As 2.634", "As 2.634", "As 2.634"], "atoms_near_the_dopant_ang": ["Sn 0.000 0.000 0.000", "As 1.524 -1.524 -1.524", "As -1.524 1.524 -1.524", "As 1.524 1.524 1.524", "As -1.524 -1.524 1.524"]}, "lattice_strain": {"no_result": "It's left out, as this cell's k-mesh is too coarse. "}, "bands": {"method": "Each method is a self-consistent run in VASP 6.6.1 (our patched build) on the structure above, with a Gaussian smearing of 0.08 eV and no spin–orbit coupling. Our own script unfolds its orbitals by projecting them on the host's Bloch states. A doped cell's band edge is where most of the weight of the host's edge state has gone, so the dopant's own states may lie in the gap beyond it. Where the dopant splits degenerate states, an edge or valley is the mean of those that fold onto one k-point of the cell. Changes are from the same cell with no dopant, and an edge's own shift is against the mean potential at the cores of the host's atoms beyond the dopant's neighbours. A share on an atom is that of the weight within all the atoms' spheres. Carriers count as free where over half of their orbital (or 35%, if that gives a whole number of them) lies on the host's few states nearest the edge, or nearly all on its nearest dozen, and the edge itself holds some. Two filled orbitals that share one such state evenly count as one. The plane waves reach 330 eV, with the PAW files As_GW, In_d_GW and Sn_d. The undoped host's Fermi surface for that many carriers comes from fine k-meshes of its primitive cell, in the same method, at 0 K, and gives the rigid bands' values. The unfolded band's shift and slope at 4 pairs of k-points then give the values with the dopant, and those with the same carriers in a uniform background in its place. Those points lie away from the array's Bragg planes, on HSE06's surface for the nearest of 0.5, 1, 2 or 3 carriers in the cell. An ordered array also slows an orbital just by mixing in the host's states that it folds nearby, as a random alloy wouldn't. So the slope is divided by that which the same mixture of up to 14 of the nearest would have in the rigid bands. The Fermi level and the edges keep the array's repulsion between those states, except among nearly level ones, whose mean is taken. The optical mass is ne²/ε₀ωp², with ωp unscreened, so a measured plasma edge lies lower by about √ε∞. It has no enhancement by phonons. None of these functionals has the carriers' dynamical screening, which narrows a real doped crystal's gap, and only the hybrid has part of their exchange. The absorption edge is the lowest vertical transition that the carriers don't block, whether or not it's allowed, with no excitons or band tails. The band that holds no carriers is taken to shift as its edge does. The array folds host states near the conduction edge onto each other, and the dopant's self-consistent potential mixes them. The scattering potential is the root-mean-square matrix element between those that first become nearly level, about 1.25 eV from the edge and 0.45 Å⁻¹ apart, times the cell's volume. Where a second band is nearly level at the same wavevector, the mean includes the element with it too, which may be zero by symmetry. In the Born approximation the rate of scattering between them goes as its square. It isn't a mobility, and says nothing of scattering between other states. It's left out where the dopant mixes them strongly with further levels.", "known_error": "The masses missed our check against measured plasma energies: for 10 pairs of host and dopant, HSE06's median error was 32%, and the meta-GGAs' 19 to 34%. In HSE06, Mo in In₂O₃ got no mass, and counts as a miss. P in Ge was within 1%, Sn in In₂O₃ about 10% too light, C in GaAs 45% too heavy, and Nb in SrTiO₃ 65% too light. Two labs' masses for Al in ZnO themselves differ by a factor of 1.8. The rise of the absorption edge, or of the Fermi level over the valence edge, missed our check: for 10 donors in oxides and GaN, HSE06's was always above the measured one, by a median of 0.24 eV, or 82%, and the meta-GGAs' by 0.23 to 0.29 eV. It had the right order in 39 of the 41 pairs of one lab's samples that differ by over 0.05 eV. The gap's narrowing by carriers missed our check: for Si in β-Ga₂O₃ and Zn in GaAs, HSE06 gave only about 12% of that inferred from measurements, and the meta-GGAs about 5%. In our tests on F in ZnO and Al in Si, a cutoff of 620 eV with finer grids moved the meta-GGAs' change of gap, Fermi level and mass by at most 1%. For Al in 54 atoms of Si, a finer k-mesh moved HSE06's by 3%, 1% and under 1%. The array's shape matters. For 147 dopants in two shapes of cell, scaled to one concentration, r²SCAN's change of gap differed by a median of 0.012 eV (28% of it), and for one in ten by over 0.04 eV, or more than its own size. Between two shapes of cell, for 120 donors and acceptors in r²SCAN, the dopant's effect on the Fermi level differed by a median of 0.006 eV (2% of its depth), and for one in ten by over 0.04 eV (9%). Its effect on the mass differed by under 4% of the mass for nine in ten. ", "r²SCAN, a meta-GGA": {"k_mesh": "3×3×3, through Γ", "spin": "It was run without spin.", "outcome": "Each dopant gives 1 free electron to the host's conduction band, or 2.8×10²⁰ cm⁻³.", "gap_change_eV": -0.032, "conduction_edge": {"shift_eV": -0.053, "weight_kept_percent": 98, "on_the_dopant_percent": 1.4}, "valence_edge": {"shift_eV": -0.021, "weight_kept_percent": 99, "on_the_dopant_percent": 0.2}, "free_electrons": {"with_the_dopant": {"fermi_level_above_the_conduction_edge_eV": 1.195, "fermi_level_above_the_valence_edge_eV": 1.291, "absorption_edge's_rise_eV": 1.226, "optical_mass_in_electron_masses": 0.243, "unscreened_plasma_energy_eV": 1.26}, "undoped_in_a_uniform_background": {"gap_change_eV": -0.004, "fermi_level_above_the_conduction_edge_eV": 1.201, "absorption_edge's_rise_eV": 1.259, "optical_mass_in_electron_masses": 0.231, "unscreened_plasma_energy_eV": 1.29}, "undoped_with_rigid_bands": {"fermi_level_above_the_conduction_edge_eV": 1.201, "absorption_edge's_rise_eV": 1.264, "optical_mass_in_electron_masses": 0.231, "unscreened_plasma_energy_eV": 1.29, "states_at_the_fermi_level_per_eV_cm3": 1.8e+21}, "rigid_bands'_change_with_spin_orbit_coupling": {"fermi_level's_depth_eV": -0.001, "optical_mass_percent": 0}}, "band_at_the_fermi_surface": {"slope_over_the_undoped_band's": 0.95, "at_each_pair_of_k_points": [1.02, 1.02, 0.93, 0.93], "with_only_the_seven_nearest_put_down_to_the_array": 0.94, "with_the_array's_own_slowing": 0.9, "weight_kept_percent": 89, "on_the_dopant_percent": 6.7, "mostly_in_its_shell": "s", "on_the_replaced_atom_when_undoped_percent": 1.0}, "scattering_potential_for_electrons_eV_ang3": 150.0, "notes": ["The dopant's effect on the Fermi level's depth is uncertain, as another method's note shows."]}, "TASK, a meta-GGA made for band gaps": {"k_mesh": "3×3×3, through Γ", "spin": "It was run without spin.", "outcome": "Each dopant gives 1 free electron to the host's conduction band, or 2.8×10²⁰ cm⁻³.", "gap_change_eV": -0.048, "conduction_edge": {"shift_eV": -0.07, "weight_kept_percent": 97, "on_the_dopant_percent": 2.1}, "valence_edge": {"shift_eV": -0.021, "weight_kept_percent": 99, "on_the_dopant_percent": 0.2}, "free_electrons": {"with_the_dopant": {"fermi_level_above_the_conduction_edge_eV": 1.129, "fermi_level_above_the_valence_edge_eV": 1.735, "absorption_edge's_rise_eV": 1.154, "optical_mass_in_electron_masses": 0.274, "unscreened_plasma_energy_eV": 1.18}, "undoped_in_a_uniform_background": {"gap_change_eV": -0.011, "fermi_level_above_the_conduction_edge_eV": 1.133, "absorption_edge's_rise_eV": 1.196, "optical_mass_in_electron_masses": 0.253, "unscreened_plasma_energy_eV": 1.23}, "undoped_with_rigid_bands": {"fermi_level_above_the_conduction_edge_eV": 1.131, "absorption_edge's_rise_eV": 1.205, "optical_mass_in_electron_masses": 0.254, "unscreened_plasma_energy_eV": 1.23}}, "band_at_the_fermi_surface": {"slope_over_the_undoped_band's": 0.93, "at_each_pair_of_k_points": [1.02, 1.02, 0.88, 0.89], "with_only_the_seven_nearest_put_down_to_the_array": 0.91, "with_the_array's_own_slowing": 0.86, "weight_kept_percent": 87, "on_the_dopant_percent": 7.3, "mostly_in_its_shell": "s", "on_the_replaced_atom_when_undoped_percent": 0.9}, "scattering_potential_for_electrons_eV_ang3": 200.0, "notes": ["The dopant's effect on the Fermi level's depth is uncertain. Against the uniform background it's -0.00 eV by the sampled k-points, but -0.06 eV by the two cells' own k-meshes, of a depth of 1.13 eV."]}, "LAK, a meta-GGA made for gaps and bonding": {"k_mesh": "3×3×3, through Γ", "spin": "It was run without spin.", "outcome": "Each dopant gives 1 free electron to the host's conduction band, or 2.8×10²⁰ cm⁻³.", "gap_change_eV": -0.038, "conduction_edge": {"shift_eV": -0.059, "weight_kept_percent": 97, "on_the_dopant_percent": 1.8}, "valence_edge": {"shift_eV": -0.02, "weight_kept_percent": 99, "on_the_dopant_percent": 0.2}, "free_electrons": {"with_the_dopant": {"fermi_level_above_the_conduction_edge_eV": 1.068, "fermi_level_above_the_valence_edge_eV": 1.618, "absorption_edge's_rise_eV": 1.095, "optical_mass_in_electron_masses": 0.255, "unscreened_plasma_energy_eV": 1.23}, "undoped_in_a_uniform_background": {"gap_change_eV": -0.004, "fermi_level_above_the_conduction_edge_eV": 1.072, "absorption_edge's_rise_eV": 1.133, "optical_mass_in_electron_masses": 0.241, "unscreened_plasma_energy_eV": 1.26}, "undoped_with_rigid_bands": {"fermi_level_above_the_conduction_edge_eV": 1.073, "absorption_edge's_rise_eV": 1.138, "optical_mass_in_electron_masses": 0.241, "unscreened_plasma_energy_eV": 1.26, "states_at_the_fermi_level_per_eV_cm3": 1.8e+21}}, "band_at_the_fermi_surface": {"slope_over_the_undoped_band's": 0.94, "at_each_pair_of_k_points": [1.02, 1.02, 0.91, 0.92], "with_only_the_seven_nearest_put_down_to_the_array": 0.93, "with_the_array's_own_slowing": 0.89, "weight_kept_percent": 89, "on_the_dopant_percent": 7.5, "mostly_in_its_shell": "s", "on_the_replaced_atom_when_undoped_percent": 0.9}, "scattering_potential_for_electrons_eV_ang3": 180.0, "notes": ["The dopant's effect on the Fermi level's depth is uncertain. Against the uniform background it's -0.00 eV by the sampled k-points, but -0.04 eV by the two cells' own k-meshes, of a depth of 1.07 eV."]}, "no_result": {"HSE06": "It wasn't run in this cell."}}, "run_times": ["PBEsol relaxation of a doped cell in VASP, 6 runs (64 atoms): 227 to 458 s each on 8 vCPUs (AMD EPYC).", "r²SCAN relaxation of a doped cell in VASP, 5 runs (64 to 128 atoms): 550 to 6,430 s each on 32 vCPUs (AMD EPYC, Intel Xeon).", "r²SCAN bands of the doped cell in VASP (128 atoms): 3,191 s on 32 vCPUs (Intel Xeon).", "r²SCAN bands of the undoped cell in VASP (128 atoms): 3,696 s on 32 vCPUs (AMD EPYC).", "r²SCAN bands of the undoped cell with carriers in a uniform background in VASP (128 atoms): 5,140 s on 32 vCPUs (AMD EPYC).", "TASK bands of the doped cell in VASP (128 atoms): 3,360 s on 32 vCPUs (Intel Xeon).", "TASK bands of the undoped cell in VASP (128 atoms): 4,519 s on 32 vCPUs (AMD EPYC).", "TASK bands of the undoped cell with carriers in a uniform background in VASP (128 atoms): 4,598 s on 32 vCPUs (AMD EPYC).", "LAK bands of the doped cell in VASP (128 atoms): 6,147 s on 32 vCPUs (AMD EPYC).", "LAK bands of the undoped cell in VASP (128 atoms): 5,405 s on 32 vCPUs (AMD EPYC).", "LAK bands of the undoped cell with carriers in a uniform background in VASP (128 atoms): 4,293 s on 32 vCPUs (AMD EPYC).", "r²SCAN stress of the doped cell in VASP (128 atoms): 4,427 s on 32 vCPUs (AMD EPYC).", "r²SCAN stress of the undoped cell in VASP (128 atoms): 3,291 s on 32 vCPUs (AMD EPYC)."]}